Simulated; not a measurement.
{"formula": "YNiRu2B", "space_group": "P4/mmm", "property": "magnetic ground state among collinear orders", "method": {"name": "r²SCAN", "program": "dft", "known_error": "On metals with no moment on V to Ni or in an f shell in our tests, it told rightly whether a magnet has a net moment or is an antiferromagnet in 4 of 7, gave moments to 7 of 18 that have no magnetic order, and made weak magnets' moments several times too large. Its competing phases and elements may have used any of our builds. Put on one zero, their energies agreed within 0.13 meV per atom in nine of ten, but about one magnetic run in fifty ended in another state."}, "notes": ["The moments are spins alone, and a site's is that within a sphere whose radius is about 0.4 of its atom's shortest bond.", "The polarisation is averaged over about 0.1 eV.", "Moments that are too large can reverse the polarisation's sign, as they do in iron.", "In our tests r²SCAN made most magnetic metals' net moments too large, a few by over half. A weak moment can be several times too large, and even a large one may not be real."], "caution": "Some of these results are doubtful; see the notes after them.", "values": {"magnetic_order": "ferromagnetic", "kind_of_order_is_decided_in_this_method": false, "net_moment_μB_per_formula_unit": 0.48, "magnetisation_T": 0.081, "site_moments_μB": {"Ni": 0.15, "Ru": 0.18}, "spin_polarisation_at_fermi_level_percent": 47, "list_of_orders": [{"order": "parallel spins", "energy_meV_per_magnetic_atom": 0}, {"order": "no moments", "energy_meV_per_magnetic_atom": 1.0}]}, "structure": {"cell": {"a": 4.194, "c": 3.951}, "sites": [["Y", "1a", 0, 0, 0], ["Ni", "1c", 0.5, 0.5, 0], ["Ru", "2e", 0, 0.5, 0.5], ["B", "1d", 0.5, 0.5, 0.5]], "relaxed_in": "r²SCAN", "starting_structure": "a calculated one from the Alexandria database"}, "ground_state": {"method": "r²SCAN", "program": "dft", "energy_above_hull_meV_per_atom": 70}, "notes_on_the_results": {"notes": ["By their coarse meshes of k-points, the list's energies can be several meV off.", "The magnetic order is undecided, since the lowest states are too close to rank with confidence. One of them has no moments, and the values are for another. DFT often gives a metal weak moments that the real one lacks, so this one's may not be real.", "This is the lowest state found from eight collinear starts. The list's distances and energies, per Ni or Ru atom, are from rougher runs with fewer k-points, on the structure relaxed from parallel spins. With the two compared states relaxed and with the full k-points, the best other state lies 2.7 meV per Ni or Ru atom higher."]}}